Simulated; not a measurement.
{"formula": "PaPu6O12", "space_group": "R-3", "property": "magnetic ground state among collinear orders", "method": {"name": "r²SCAN", "program": "dft", "known_error": "On compounds of Ce, Yb and the actinides in our tests, it told rightly whether a magnet has a net moment or is an antiferromagnet in 29 of 41, and gave moments to 30 of 43 that have no magnetic order. Its competing phases and elements may have used any of our builds. Put on one zero, their energies agreed within 0.13 meV per atom in nine of ten, but about one magnetic run in fifty ended in another state."}, "notes": ["The moments are spins alone, and a site's is that within a sphere whose radius is about 0.4 of its atom's shortest bond.", "A label such as O1 counts that element's sites, in the structure's order.", "The values with spin–orbit coupling rest on a further run, with no atom moved and the spins started along c. All the others leave it out. A small change in an actinide's spin doesn't show that the coupling matters little.", "The polarisation is averaged over about 0.1 eV.", "Few compounds of Pa have been made, so a missing competing phase is likelier than usual.", "A partly filled 5f shell has several states in r²SCAN, and a calculation can end in one that is up to 0.1 eV per atom above the lowest, with another gap and another ranking of the magnetic orders.", "The moments on plutonium are the spins alone, without the orbital moment, which opposes the spin and is usually as large or larger. The real moments on plutonium, and their order, may be quite different, or they may vanish. With five 5f electrons plutonium's real moment is about 1 μB at most, and with six it is zero, so a larger spin here doesn't mean a larger real moment.", "r²SCAN can give a metal moments that are too large, or that the real one lacks, and can choose the wrong order."], "caution": "Some of these results are doubtful; see the notes after them.", "structure": {"cell": {"a": 10.244, "c": 9.632}, "sites": [["Pa", "3a", 0, 0, 0], ["Pu", "18f", 0.0445, 0.2528, 0.6504], ["O", "18f", 0.0342, 0.2244, 0.4013], ["O", "18f", 0.0388, 0.2036, 0.8907]], "relaxed_in": "r²SCAN", "starting_structure": "a calculated one from the Alexandria database"}, "values": {"magnetic_order": "ferromagnetic", "kind_of_order_is_decided_in_this_method": true, "net_moment_μB_per_formula_unit": 29.0, "magnetisation_T": 1.16, "site_moments_μB": {"Pa": 0.08, "Pu": 4.21, "O1": -0.05}, "spin_polarisation_at_fermi_level_percent": 100, "whole_band_gap_of_the_insulating_spin_eV": 4.08, "with_spin_orbit": {"sizes_of_spin_moments_μB": {"Pu": 4.05}, "net_spin_moment_μB_per_formula_unit": 28.12}, "without_it_on_the_same_k_points": {"sizes_of_spin_moments_μB": {"Pu": 4.21}, "net_spin_moment_μB_per_formula_unit": 29.0}, "list_of_orders": [{"order": "parallel spins", "energy_meV_per_magnetic_atom": 0}, {"order": "spins opposed in 1/3 of the Pu–Pu pairs at 3.76 Å, 2/9 at 3.78 Å and 5/9 at 4.15 Å", "energy_meV_per_magnetic_atom": 7.7}, {"order": "spins opposed in 1/6 of the Pu–Pu pairs at 3.76 Å, 1/3 at 3.78 Å and 5/9 at 4.15 Å", "energy_meV_per_magnetic_atom": 8.6}, {"order": "spins opposed in 1/3 of the Pu–Pu pairs at 3.76 Å, 1/3 at 3.78 Å and 1/3 at 4.15 Å", "energy_meV_per_magnetic_atom": 9.2}, {"order": "spins opposed in all of the Pu–Pu pairs at 3.76 Å, none at 3.78 Å and 1/3 at 4.15 Å", "energy_meV_per_magnetic_atom": 12.5}]}, "ground_state": {"method": "r²SCAN", "program": "dft", "energy_above_hull_meV_per_atom": 0}, "notes_on_the_results": {"notes": ["By their coarse meshes of k-points, the list's energies can be several meV off.", "This is the lowest state found from ten collinear starts. The list's distances and energies, per Pu, are from rougher runs with fewer k-points, on the structure relaxed from parallel spins. With the full k-points, and relaxed only where that promised a gain, the best other state lies 7.7 meV per Pu higher. The list leaves out further states, from +12.5 up.", "It is a half-metal, with its gap in the minority spin. r²SCAN puts the filled 5f levels of protactinium and plutonium too high and the empty ones too low, which can close a gap, and then makes its magnetic order and spin polarisation unreliable. Such salts are usually insulators, so the real crystal may well have a gap.", "Spin–orbit coupling takes the ground state's density of states at the Fermi level from 0.92 to 0.72 per eV per atom. So large a change may come from a sharp peak, and is then unreliable."]}}